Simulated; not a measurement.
{"series": "Ions by the loss of X from ZnIX, in the gas", "what_changes": "the ligand X", "about": "These values are gathered from the members' own records, and the series may have further members that aren't given here. A pair of members is compared in the methods that have both. The methods disagree on it if two put it in opposite orders, each by more than any stated margin, and it's otherwise too close to tell if one is within that margin. Signs are counted likewise. A percentage is null where the mean size is within the margin. Agreement between methods doesn't show that they're right.", "quantities": [{"quantity": "the threshold at 0 K of dissociative attachment, with the electron on what is lost, in eV", "methods_and_checks": ["A threshold is the least energy that an electron has to bring for the parts at rest, with no barrier or resonance calculated, and a negative one means that the step gives out energy. Single points in PySCF, in a triple-zeta basis with diffuse functions (quadruple zeta for CCSD(T)), on ωB97X-D3(BJ) structures, with a shared spin–orbit shift and, unless the value is vertical, zero-point energy. A member may never have been made. Each ion has the lowest form that any start reached. Other isomers weren't searched for, and may lie lower. Thresholds of attachment aren't checked against measurements."], "members": [{"member": "e⁻ + ZnHI → ZnI + H⁻ (X = H)", "ωB97M-V": 2.52, "PBE0-D3(BJ)": 2.51, "r²SCAN-D4": 2.51, "B2GP-PLYP-D3(BJ)": 2.62, "CCSD(T)": 2.55}, {"member": "e⁻ + ZnMeI → ZnI + CH3⁻ (X = Me)", "ωB97M-V": 3.03, "PBE0-D3(BJ)": 3.03, "r²SCAN-D4": 2.99, "B2GP-PLYP-D3(BJ)": 3.03, "CCSD(T)": 3.1}, {"member": "e⁻ + ZnEtI → ZnI + C2H5⁻ (X = Et)", "ωB97M-V": 3.06, "PBE0-D3(BJ)": 3.07, "r²SCAN-D4": 3.03, "B2GP-PLYP-D3(BJ)": 3.09, "CCSD(T)": 3.17}, {"member": "e⁻ + ZnFI → ZnI + F⁻ (X = F)", "ωB97M-V": 1.76, "PBE0-D3(BJ)": 1.7, "r²SCAN-D4": 1.77, "B2GP-PLYP-D3(BJ)": 1.7, "CCSD(T)": 1.86}, {"member": "e⁻ + ZnClI → ZnI + Cl⁻ (X = Cl)", "ωB97M-V": 0.75, "PBE0-D3(BJ)": 0.72, "r²SCAN-D4": 0.72, "B2GP-PLYP-D3(BJ)": 0.73, "CCSD(T)": 0.87}, {"member": "e⁻ + ZnBrI → ZnI + Br⁻ (X = Br)", "ωB97M-V": 0.5, "PBE0-D3(BJ)": 0.48, "r²SCAN-D4": 0.47, "B2GP-PLYP-D3(BJ)": 0.5, "CCSD(T)": 0.6}, {"member": "e⁻ + ZnI2 → ZnI + I⁻ (X = I)", "ωB97M-V": 0.2, "PBE0-D3(BJ)": 0.2, "r²SCAN-D4": 0.17, "B2GP-PLYP-D3(BJ)": 0.24, "CCSD(T)": 0.28}], "agreement": {"margin": 0.05, "all methods": {"on_each_member's_sign": {"agree": 7, "disagree": 0}, "on_each_pair's_order": {"agree": 20, "disagree": 0, "too_close_to_tell": 1}}, "PBE0-D3(BJ) against ωB97M-V": {"on_each_member's_sign": {"agree": 7, "disagree": 0}, "on_each_pair's_order": {"agree": 20, "disagree": 0, "too_close_to_tell": 1}, "mean_difference": -0.0157, "mean_absolute_difference_as_percent_of_the_mean_size": 1.1, "mean_absolute_difference_in_changes_between_members_as_percent_of_their_mean_size": 1.9}, "r²SCAN-D4 against ωB97M-V": {"on_each_member's_sign": {"agree": 7, "disagree": 0}, "on_each_pair's_order": {"agree": 20, "disagree": 0, "too_close_to_tell": 1}, "mean_difference": -0.0229, "mean_absolute_difference_as_percent_of_the_mean_size": 1.5, "mean_absolute_difference_in_changes_between_members_as_percent_of_their_mean_size": 1.2}, "B2GP-PLYP-D3(BJ) against ωB97M-V": {"on_each_member's_sign": {"agree": 7, "disagree": 0}, "on_each_pair's_order": {"agree": 20, "disagree": 0, "too_close_to_tell": 1}, "mean_difference": 0.0129, "mean_absolute_difference_as_percent_of_the_mean_size": 2.1, "mean_absolute_difference_in_changes_between_members_as_percent_of_their_mean_size": 4.1}, "CCSD(T) against ωB97M-V": {"on_each_member's_sign": {"agree": 7, "disagree": 0}, "on_each_pair's_order": {"agree": 20, "disagree": 0, "too_close_to_tell": 1}, "mean_difference": 0.0871, "mean_absolute_difference_as_percent_of_the_mean_size": 5.2, "mean_absolute_difference_in_changes_between_members_as_percent_of_their_mean_size": 2.4}}}, {"quantity": "the threshold at 0 K of dissociative ionisation, in eV", "methods_and_checks": ["A threshold is the least energy that an electron has to bring for the parts at rest, with no barrier or resonance calculated, and a negative one means that the step gives out energy. Single points in PySCF, in a triple-zeta basis with diffuse functions (quadruple zeta for CCSD(T)), on ωB97X-D3(BJ) structures, with a shared spin–orbit shift and, unless the value is vertical, zero-point energy. A member may never have been made. Each ion has the lowest form that any start reached. Other isomers weren't searched for, and may lie lower. The check that follows covers only the members that are marked as within it. On 16 measured thresholds of dissociative ionisation (of halomethanes, three hydrides and three carbonyls), ωB97M-V is off by a mean of 0.25 eV (2.1%), which passes the limit of 3% that was set beforehand, as do its trends."], "members": [{"member": "e⁻ + ZnHI → ZnI⁺ + H + 2 e⁻ (X = H)", "ωB97M-V": 11.56, "PBE0-D3(BJ)": 11.44, "r²SCAN-D4": 11.69, "B2GP-PLYP-D3(BJ)": 11.4, "CCSD(T)": 11.52}, {"member": "e⁻ + ZnMeI → ZnI⁺ + CH3 + 2 e⁻ (X = Me)", "ωB97M-V": 11.37, "PBE0-D3(BJ)": 11.3, "r²SCAN-D4": 11.36, "B2GP-PLYP-D3(BJ)": 11.26, "CCSD(T)": 11.4}, {"member": "e⁻ + ZnEtI → ZnI⁺ + C2H5 + 2 e⁻ (X = Et)", "ωB97M-V": 11.1, "PBE0-D3(BJ)": 11.03, "r²SCAN-D4": 11.09, "B2GP-PLYP-D3(BJ)": 11.03, "CCSD(T)": 11.2}, {"member": "e⁻ + ZnFI → ZnI⁺ + F + 2 e⁻ (X = F)", "ωB97M-V": 13.38, "PBE0-D3(BJ)": 13.27, "r²SCAN-D4": 13.55, "B2GP-PLYP-D3(BJ)": 13.33, "CCSD(T)": 13.45}, {"member": "e⁻ + ZnClI → ZnI⁺ + Cl + 2 e⁻ (X = Cl)", "ωB97M-V": 12.62, "PBE0-D3(BJ)": 12.59, "r²SCAN-D4": 12.79, "B2GP-PLYP-D3(BJ)": 12.51, "CCSD(T)": 12.64}, {"member": "e⁻ + ZnBrI → ZnI⁺ + Br + 2 e⁻ (X = Br)", "ωB97M-V": 12.02, "PBE0-D3(BJ)": 12.09, "r²SCAN-D4": 12.29, "B2GP-PLYP-D3(BJ)": 12.01, "CCSD(T)": 12.11}, {"member": "e⁻ + ZnI2 → ZnI⁺ + I + 2 e⁻ (X = I)", "ωB97M-V": 11.41, "PBE0-D3(BJ)": 11.52, "r²SCAN-D4": 11.67, "B2GP-PLYP-D3(BJ)": 11.43, "CCSD(T)": 11.47}], "agreement": {"margin": 0.05, "all methods": {"on_each_member's_sign": {"agree": 7, "disagree": 0}, "on_each_pair's_order": {"agree": 19, "disagree": 1, "too_close_to_tell": 1}}, "PBE0-D3(BJ) against ωB97M-V": {"on_each_member's_sign": {"agree": 7, "disagree": 0}, "on_each_pair's_order": {"agree": 19, "disagree": 1, "too_close_to_tell": 1}, "mean_difference": -0.0314, "mean_absolute_difference_as_percent_of_the_mean_size": 0.7, "mean_absolute_difference_in_changes_between_members_as_percent_of_their_mean_size": 11.0}, "r²SCAN-D4 against ωB97M-V": {"on_each_member's_sign": {"agree": 7, "disagree": 0}, "on_each_pair's_order": {"agree": 19, "disagree": 0, "too_close_to_tell": 2}, "mean_difference": 0.14, "mean_absolute_difference_as_percent_of_the_mean_size": 1.2, "mean_absolute_difference_in_changes_between_members_as_percent_of_their_mean_size": 14.3}, "B2GP-PLYP-D3(BJ) against ωB97M-V": {"on_each_member's_sign": {"agree": 7, "disagree": 0}, "on_each_pair's_order": {"agree": 19, "disagree": 0, "too_close_to_tell": 2}, "mean_difference": -0.07, "mean_absolute_difference_as_percent_of_the_mean_size": 0.6, "mean_absolute_difference_in_changes_between_members_as_percent_of_their_mean_size": 8.0}, "CCSD(T) against ωB97M-V": {"on_each_member's_sign": {"agree": 7, "disagree": 0}, "on_each_pair's_order": {"agree": 19, "disagree": 0, "too_close_to_tell": 2}, "mean_difference": 0.0471, "mean_absolute_difference_as_percent_of_the_mean_size": 0.5, "mean_absolute_difference_in_changes_between_members_as_percent_of_their_mean_size": 6.0}}}, {"quantity": "the threshold at 0 K of dissociative attachment, with the electron on what remains, in eV", "methods_and_checks": ["A threshold is the least energy that an electron has to bring for the parts at rest, with no barrier or resonance calculated, and a negative one means that the step gives out energy. Single points in PySCF, in a triple-zeta basis with diffuse functions (quadruple zeta for CCSD(T)), on ωB97X-D3(BJ) structures, with a shared spin–orbit shift and, unless the value is vertical, zero-point energy. A member may never have been made. Each ion has the lowest form that any start reached. Other isomers weren't searched for, and may lie lower. Thresholds of attachment aren't checked against measurements."], "members": [{"member": "e⁻ + ZnHI → ZnI⁻ + H (X = H)", "ωB97M-V": 0.95, "PBE0-D3(BJ)": 0.86, "r²SCAN-D4": 0.98, "B2GP-PLYP-D3(BJ)": 0.86, "CCSD(T)": 0.95}, {"member": "e⁻ + ZnMeI → ZnI⁻ + CH3 (X = Me)", "ωB97M-V": 0.75, "PBE0-D3(BJ)": 0.72, "r²SCAN-D4": 0.65, "B2GP-PLYP-D3(BJ)": 0.71, "CCSD(T)": 0.83}, {"member": "e⁻ + ZnEtI → ZnI⁻ + C2H5 (X = Et)", "ωB97M-V": 0.48, "PBE0-D3(BJ)": 0.45, "r²SCAN-D4": 0.38, "B2GP-PLYP-D3(BJ)": 0.48, "CCSD(T)": 0.63}, {"member": "e⁻ + ZnFI → ZnI⁻ + F (X = F)", "ωB97M-V": 2.76, "PBE0-D3(BJ)": 2.69, "r²SCAN-D4": 2.84, "B2GP-PLYP-D3(BJ)": 2.78, "CCSD(T)": 2.88}, {"member": "e⁻ + ZnClI → ZnI⁻ + Cl (X = Cl)", "ωB97M-V": 2.0, "PBE0-D3(BJ)": 2.01, "r²SCAN-D4": 2.08, "B2GP-PLYP-D3(BJ)": 1.97, "CCSD(T)": 2.07}, {"member": "e⁻ + ZnBrI → ZnI⁻ + Br (X = Br)", "ωB97M-V": 1.4, "PBE0-D3(BJ)": 1.52, "r²SCAN-D4": 1.58, "B2GP-PLYP-D3(BJ)": 1.46, "CCSD(T)": 1.54}, {"member": "e⁻ + ZnI2 → ZnI⁻ + I (X = I)", "ωB97M-V": 0.79, "PBE0-D3(BJ)": 0.94, "r²SCAN-D4": 0.96, "B2GP-PLYP-D3(BJ)": 0.88, "CCSD(T)": 0.9}], "agreement": {"margin": 0.05, "all methods": {"on_each_member's_sign": {"agree": 7, "disagree": 0}, "on_each_pair's_order": {"agree": 19, "disagree": 1, "too_close_to_tell": 1}}, "PBE0-D3(BJ) against ωB97M-V": {"on_each_member's_sign": {"agree": 7, "disagree": 0}, "on_each_pair's_order": {"agree": 19, "disagree": 1, "too_close_to_tell": 1}, "mean_difference": 0.00857, "mean_absolute_difference_as_percent_of_the_mean_size": 5.5, "mean_absolute_difference_in_changes_between_members_as_percent_of_their_mean_size": 11.5}, "r²SCAN-D4 against ωB97M-V": {"on_each_member's_sign": {"agree": 7, "disagree": 0}, "on_each_pair's_order": {"agree": 19, "disagree": 0, "too_close_to_tell": 2}, "mean_difference": 0.0486, "mean_absolute_difference_as_percent_of_the_mean_size": 8.1, "mean_absolute_difference_in_changes_between_members_as_percent_of_their_mean_size": 14.4}, "B2GP-PLYP-D3(BJ) against ωB97M-V": {"on_each_member's_sign": {"agree": 7, "disagree": 0}, "on_each_pair's_order": {"agree": 19, "disagree": 0, "too_close_to_tell": 2}, "mean_difference": 0.00143, "mean_absolute_difference_as_percent_of_the_mean_size": 3.6, "mean_absolute_difference_in_changes_between_members_as_percent_of_their_mean_size": 7.9}, "CCSD(T) against ωB97M-V": {"on_each_member's_sign": {"agree": 7, "disagree": 0}, "on_each_pair's_order": {"agree": 19, "disagree": 0, "too_close_to_tell": 2}, "mean_difference": 0.0957, "mean_absolute_difference_as_percent_of_the_mean_size": 7.3, "mean_absolute_difference_in_changes_between_members_as_percent_of_their_mean_size": 6.3}}}]}